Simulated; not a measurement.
{"formula": "TlBSe3", "space_group": "Cc", "property": "effective masses", "method": {"name": "r²SCAN without spin–orbit coupling or phonons, as the bare bands' conductivity masses, averaged over each edge's carriers at 300 K", "program": "The DFT code and BoltzTraP2 26.3.1", "known_error": "In our tests against HSE06 with spin–orbit coupling, r²SCAN's mean masses were 8% off for the electrons of 12 semiconductors and 13% off for the holes of nine, which were mostly too light."}, "notes": ["A carrier's mass is the harmonic mean over directions.", "The distance to the next band is the least at one k-point, among the states within 0.1 eV of the edge.", "Spin–orbit coupling on its heavy atoms can change the masses markedly.", "Coordinates of k are in the reciprocal axes of the conventional cell."], "caution": "The crystal's structure or ground state is in some doubt; see the notes after the results.", "structure": {"cell": {"a": 7.366, "b": 12.324, "c": 6.207, "beta": 116.77}, "sites": [["Tl", "4a", 0, 0.169, 0], ["B", "4a", 0.0341, 0.4774, 0.5981], ["Se", "4a", 0.208, 0.4481, 0.9583], ["Se", "4a", 0.2748, 0.066, 0.5415], ["Se", "4a", 0.4214, 0.1643, 0.9096]], "relaxed_in": "r²SCAN", "starting_structure": "a measured one from the Crystallography Open Database"}, "values": {"electron_mass_mₑ": 0.41, "electron_masses_by_direction_mₑ": {"at 13° from the normal to the ab plane": 0.27, "along b": 0.43, "at 13° from a": 0.79}, "electron_density_of_states_mass_mₑ": 0.68, "effective_density_of_conduction_states_at_300_K_per_cm3": 1.4e+19, "conduction_bottom_at": "near k = (0.06, 1, 0.29)", "distance_to_the_next_conduction_band_eV": 0.73, "hole_mass_mₑ": 1.2, "hole_masses_by_direction_mₑ": {"at 4° from a": 0.78, "along b": 1.1, "at 4° from the normal to the ab plane": 3.1}, "hole_density_of_states_mass_mₑ": 1.5, "effective_density_of_valence_states_at_300_K_per_cm3": 4.4e+19, "valence_top_at": "Γ", "distance_to_the_next_valence_band_eV": 0.52}, "ground_state": {"method": "r²SCAN", "program": "dft", "energy_above_hull_meV_per_atom": 5, "magnetic_order": "none"}, "notes_on_the_results": {"notes": ["The remaining notes are on the crystal's structure and ground state.", "An estimate puts this formula's other structure higher. It rests on a stored DFT result in the DFT code's r²SCAN+rVV10, shifted by a fit to the scale of the DFT code's r²SCAN. Only the shift depends on a structure that a learned potential relaxed.", "Without spin–orbit coupling, a narrow gap in r²SCAN of a compound of Sb, Te, Hg or Tl can be too wide as well as too narrow."]}, "run_times": {"this_property": ["r²SCAN single point with band energies, 2 runs (10 atoms, 36 k-points): 12 s (bands at 1 k-point) and 25 s (bands at 76 k-points) on 4 vCPUs (AMD EPYC).", "r²SCAN single point with band energies, 4 runs (10 atoms, 36 k-points): from 21 s (bands at 246 k-points) to 27 s (bands at 320 k-points) on 16 vCPUs (AMD EPYC), summing to 96 s.", "BoltzTraP2, band interpolation and Boltzmann transport (10 atoms, 4 bands, 569 irreducible k-points): 6 s on 4 vCPUs (AMD EPYC).", "Together these used 28 vCPU-minutes."]}}